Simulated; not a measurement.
{"formula": "C7H6O4S", "space_group": "P2_1/c", "property": "Bader charges", "method": {"name": "r²SCAN+rVV10, with Bader's analysis of the density", "program": "our DFT code", "known_error": "In our tests on over 100 crystals, our DFT code's and VASP's mean charges of an element differed by 0.01 e in the median, and by about 0.3 e at most, in perchlorates, where our DFT code's match a calculation with all the electrons."}, "notes": ["Sites are numbered by element in the order of the structure's list, and are given only where an element's atoms differ by 0.05 e or more.", "A Bader charge is not an oxidation state: in a salt it's usually smaller, and in an alloy it also counts how the atoms share the space.", "Our own script averages the atoms' charges, and gives any maximum of the density on a bond between two like atoms of a non-metal or metalloid to those atoms.", "The remaining notes are on the crystal's structure and ground state.", "In a crystal of molecules, the gap in r²SCAN+rVV10 was typically 35 to 45% narrower than by G₀W₀ in our tests."], "values": {"mean_charges_e": {"C": 0.48, "H": 0.19, "O": -1.21, "S": 0.36}, "charges_of_unlike_sites_e": {"C1": 0.4, "C2": 1.67, "C3": -0.23, "C4": 0.01, "C5": 0.01, "C6": -0.22, "C7": 1.7, "H1": 0.07, "H2": 0.08, "H3": 0.08, "H4": 0.11, "H5": 0.13, "H6": 0.66, "O1": -1.22, "O2": -1.16, "O3": -1.24, "O4": -1.22}, "mean_basin_volumes_Å3": {"C": 8.3, "H": 5.2, "O": 17.0, "S": 23.6}}, "structure": {"cell": {"a": 17.982, "b": 5.871, "c": 6.974, "beta": 97.35}, "sites": [["C", "4e", 0.0631, 0.178, 0.3111], ["C", "4e", 0.1389, 0.6116, 0.9661], ["C", "4e", 0.2119, 0.6663, 0.0743], ["C", "4e", 0.2395, 0.6172, 0.6129], ["C", "4e", 0.3128, 0.6187, 0.7106], ["C", "4e", 0.3393, 0.6629, 0.2462], ["C", "4e", 0.4104, 0.5906, 0.3532], ["H", "4e", 0.0159, 0.1491, 0.3914], ["H", "4e", 0.0558, 0.081, 0.1769], ["H", "4e", 0.0693, 0.1411, 0.7851], ["H", "4e", 0.2069, 0.0331, 0.0687], ["H", "4e", 0.3459, 0.0304, 0.2558], ["H", "4e", 0.5039, 0.6976, 0.4855], ["O", "4e", 0.0907, 0.7478, 0.417], ["O", "4e", 0.1323, 0.111, 0.4261], ["O", "4e", 0.4232, 0.1129, 0.8893], ["O", "4e", 0.4565, 0.7419, 0.9067], ["S", "4e", 0.2753, 0.0397, 0.6588]], "relaxed_in": "r²SCAN+rVV10", "starting_structure": "a measured one from the Crystallography Open Database"}, "ground_state": {"method": "r²SCAN+rVV10", "program": "our DFT code", "energy_above_hull_meV_per_atom": 198, "magnetic_order": "none"}, "notes_on_the_results": {"notes": ["The remaining notes are on the crystal's structure and ground state.", "Its volume ends 8% smaller than in the measured structure from which it began. The calculation leaves out thermal and zero-point expansion."]}, "run_times": {"this_property": ["Our DFT code, r²SCAN+rVV10 single point with Bader charges (72 atoms, 60 k-points): 38 s on 16 vCPUs (Intel Xeon)."]}}